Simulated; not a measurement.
{"formula": "Sr4PdIn", "space_group": "C2/c", "property": "relaxed structure and formation energy", "method": {"name": "r²SCAN", "program": "dft", "known_error": "On alloys and other crystals with few anions or none in our tests, it missed measured formation enthalpies by 0.05 eV per atom and volumes by 1.5% on average. Its competing phases and elements may have used any of our builds. Put on one zero, their energies agreed within 0.13 meV per atom in nine of ten, but about one magnetic run in fifty ended in another state."}, "notes": ["A learned potential took the relaxation's first steps, and DFT finished it. No distortion of lower symmetry was looked for, except any that an order of spins or orbitals brings, so the crystal may be unstable against one.", "The hull is built from a list of measured and predicted phases of these elements, in the same method. Most of those were relaxed by a learned potential and then loosely by DFT, which in a few left the potential's cell as it was.", "In our tests the cohesive energies of 22 transition metals missed by 0.4 eV per atom on average, and a compound carries its elements' errors in proportion.", "The states at the Fermi level are averaged over about 0.1 eV.", "A label such as Sr1 counts that element's sites, in the structure's order.", "The formation energy is relative to fcc Sr (ferromagnetic in r²SCAN, unlike the real metal; the moments lower that metal by about 8 meV per Sr atom), fcc Pd (ferromagnetic in r²SCAN, unlike the real metal; the moments lower that metal by about 10 meV per Pd atom) and tetragonal In.", "Our list of phases has no other structure of this formula, so none was compared."], "caution": "Some of these results are doubtful; see the notes after them.", "structure": {"cell": {"a": 10.118, "b": 14.905, "c": 7.172, "beta": 121.21}, "sites": [["Sr", "8f", 0.1189, 0.1745, 0.085], ["Sr", "8f", 0.2113, 0.4397, 0.2874], ["Pd", "4e", 0, 0.0042, 0.25], ["In", "4e", 0, 0.6354, 0.25]], "relaxed_in": "r²SCAN", "before_relaxation": {"source": "a calculated one from the Alexandria database", "space_group": "C2/c", "cell": {"a": 10.107, "b": 14.855, "c": 7.067, "beta": 119.17}, "sites": [["Sr", "8f", 0.1176, 0.1725, 0.0797], ["Sr", "8f", 0.2119, 0.436, 0.298], ["Pd", "4e", 0, 0.0029, 0.25], ["In", "4e", 0, 0.634, 0.25]]}}, "values": {"formation_energy_eV_per_atom": -0.403, "energy_above_hull_meV_per_atom": 63, "cohesive_energy_eV_per_atom": 2.68, "band_gap_eV": 0.0, "states_at_fermi_level_per_eV_per_atom": 0.61, "unenhanced_sommerfeld_coefficient_mJ_per_K2_per_mol_of_atoms": 1.43, "density_g_per_cm3": 4.11, "volume_Å3_per_atom": 38.54, "magnetic_order": "ferromagnetic", "kind_of_order_is_decided_in_this_method": false, "net_moment_μB_per_formula_unit": 0.45, "dimensions_of_bonding": 3, "is_polar": false, "nearest_neighbours_Å": {"Sr–Pd": 3.19, "Sr–In": 3.45}, "neighbours": {"Sr1": "2 Pd at 3.28 and 3.36 Å, 2 In at 3.45 and 3.50 Å and 8 Sr at 3.79 to 4.25 Å", "Sr2": "2 Pd at 3.19 and 3.22 Å, 2 In at 3.48 and 3.54 Å and 8 Sr at 3.79 to 4.25 Å", "Pd": "8 Sr at 3.19 to 3.36 Å and 2 Pd at 3.59 Å", "In": "8 Sr at 3.45 to 3.54 Å"}, "lowest_mixture_of_other_formulas": [{"formula": "Sr5Pd2In", "space_group": "I4/mcm", "share_of_atoms": 0.635, "formation_energy_eV_per_atom": -0.525, "structure_is_from": "Alexandria"}, {"formula": "Sr28In11", "space_group": "Imm2", "share_of_atoms": 0.309, "formation_energy_eV_per_atom": -0.388, "structure_is_from": "the Materials Project"}, {"formula": "Sr6Pd", "space_group": "Pnma", "share_of_atoms": 0.056, "formation_energy_eV_per_atom": -0.217, "structure_is_from": "Alexandria"}], "energy_above_that_mixture_meV_per_atom": 63}, "notes_on_the_results": {"notes": ["The magnetic order is undecided, since no order with opposed spins was tried. DFT often gives a metal weak moments that the real one lacks, so this one's may not be real."]}, "run_times": {"relaxation_and_ground_state": ["The learned potential PET-MAD, first guess at the structure, which DFT may not use (12 atoms): 15 s on 4 vCPUs (AMD EPYC).", "r²SCAN single point, 2 runs (12 atoms): 19 s (80 k-points, light settings) and 48 s (24 k-points, spin-polarised) on 4 vCPUs (AMD EPYC).", "r²SCAN single point, 2 runs (12 atoms, 80 k-points, spin-polarised, light settings): 15 to 19 s each on 16 vCPUs (AMD EPYC).", "r²SCAN relaxation, 3 runs (12 atoms): from 25 s (192 k-points, 4 steps) to 54 s (192 k-points, spin-polarised, 2 steps) on 16 vCPUs (AMD EPYC), summing to 2.0 min.", "r²SCAN single point with band energies (12 atoms, 192 k-points, bands at 145 k-points, spin-polarised): 68 s on 16 vCPUs (AMD EPYC).", "Together these used 65 vCPU-minutes."]}}